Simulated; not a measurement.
{"formula": "Mo2FePt", "space_group": "P4/mmm", "property": "Bader charges", "method": {"name": "r²SCAN, with Bader's analysis of the density", "program": "our DFT code", "known_error": "In our tests on over 100 crystals, our DFT code's and VASP's mean charges of an element differed by 0.01 e in the median, and by about 0.3 e at most, in perchlorates, where our DFT code's match a calculation with all the electrons."}, "notes": ["A Bader charge is not an oxidation state: in a salt it's usually smaller, and in an alloy it also counts how the atoms share the space.", "Our own script averages the atoms' charges, and gives any maximum of the density on a bond between two like atoms of a non-metal or metalloid to those atoms.", "Electrons between the atoms, as in an electride, count as an atom's unless the density has a maximum there.", "The values leave out spin–orbit coupling.", "The remaining notes are on the crystal's structure and ground state.", "r²SCAN puts the magnetic metals Cr, Fe and Co too low in energy beside many of their compounds, so one that has been made can seem unstable, most of all where that element is among its competing phases.", "r²SCAN can give a metal moments that are too large, or that the real one lacks, and can choose the wrong order."], "values": {"mean_charges_e": {"Mo": 0.5, "Fe": -0.19, "Pt": -0.81}, "mean_basin_volumes_Å3": {"Mo": 14.0, "Fe": 11.8, "Pt": 17.4}}, "structure": {"cell": {"a": 2.716, "c": 7.735}, "sites": [["Mo", "2g", 0, 0, 0.2308], ["Fe", "1c", 0.5, 0.5, 0], ["Pt", "1d", 0.5, 0.5, 0.5]], "relaxed_in": "r²SCAN", "starting_structure": "a calculated one from the Alexandria database"}, "ground_state": {"method": "r²SCAN", "program": "our DFT code", "energy_above_hull_meV_per_atom": 132, "magnetic_order": "antiferromagnetic"}, "run_times": {"this_property": ["Our DFT code, r²SCAN single point with Bader charges (8 atoms, 800 k-points, spin-polarised): 26 s on 4 vCPUs (AMD EPYC)."]}}